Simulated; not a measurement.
{"formula": "BaMgO2", "space_group": "P4/nmm", "property": "effective masses", "method": {"name": "r²SCAN without spin–orbit coupling or phonons, as the bare bands' conductivity masses, averaged over each edge's carriers at 300 K", "program": "The DFT code and BoltzTraP2 26.3.1", "known_error": "In our tests against HSE06 with spin–orbit coupling, r²SCAN's mean masses were 8% off for the electrons of 12 semiconductors and 13% off for the holes of nine, which were mostly too light."}, "notes": ["A carrier's mass is the harmonic mean over directions.", "The distance to the next band is the least at one k-point, among the states within 0.1 eV of the edge.", "Values are capped at 50 mₑ. A heavier mass is only rough, and the interpolation's noise can make it far too light.", "Coordinates of k are in the reciprocal axes of the conventional cell.", "The remaining notes are on the crystal's structure and ground state.", "The gap in r²SCAN is typically 20 to 30% too narrow, by our tests."], "caution": "Some of these results are doubtful; see the notes after them.", "structure": {"origin_choice": 2, "cell": {"a": 3.935, "c": 7.8}, "sites": [["Ba", "2c", 0.25, 0.25, 0.3226], ["Mg", "2c", 0.25, 0.25, 0.9211], ["O", "2a", 0.75, 0.25, 0], ["O", "2c", 0.25, 0.25, 0.661]], "relaxed_in": "r²SCAN", "starting_structure": "a calculated one from the Alexandria database"}, "values": {"electron_mass_mₑ": 0.53, "electron_masses_by_direction_mₑ": {"in the ab plane": 0.43, "along c": 1.0}, "electron_density_of_states_mass_mₑ": 0.56, "effective_density_of_conduction_states_at_300_K_per_cm3": 1.1e+19, "conduction_bottom_at": "Γ", "distance_to_the_next_conduction_band_eV": 1.65, "hole_mass_mₑ": 1.5, "hole_masses_by_direction_mₑ": {"in the ab plane": 1.0, "along c": "over 50"}, "hole_density_of_states_mass_mₑ": 14, "effective_density_of_valence_states_at_300_K_per_cm3": 1.2e+21, "valence_top_at": "A", "distance_to_the_next_valence_band_eV": 0.0}, "ground_state": {"method": "r²SCAN", "program": "dft", "energy_above_hull_meV_per_atom": 35, "magnetic_order": "none"}, "notes_on_the_results": {"notes": ["Holes, whose edge lies at A: 1.00 mₑ in the ab plane and over 270 along c, with a harmonic mean of 1.49. Their density-of-states mass, with all bands and valleys, is 13.5 mₑ. Two bands meet at the edge.", "HSE06 puts the valence top near k = (0.4, 0.4, 0), so the holes' masses may differ from these."]}, "run_times": {"this_property": ["r²SCAN single point with band energies, 2 runs (8 atoms, 64 k-points): 3 s (bands at 1 k-point) and 5 s (bands at 56 k-points) on 4 vCPUs (AMD EPYC).", "r²SCAN single point with band energies, 5 runs (8 atoms, 64 k-points): from 5 s (bands at 250 k-points) to 8 s (bands at 320 k-points) on 16 vCPUs, summing to 33 s.", "BoltzTraP2, band interpolation and Boltzmann transport (8 atoms, 7 bands, 778 irreducible k-points): 27 s on 4 vCPUs (Intel Xeon).", "Together these used 11 vCPU-minutes."]}}